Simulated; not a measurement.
{"formula": "Pb4FeSb6S14", "space_group": "P2_1/c", "property": "the electronic and static permittivities, Born charges and optical vibrations at Γ", "method": {"name": "the dielectric response, starting from the crystal as relaxed in r²SCANh", "program": "our DFT code", "run_in": "r²SCAN+rVV10, with PBEsol+U's ε∞", "as_run": ["A magnet's response isn't set up here in r²SCANh, so the crystal was relaxed again in r²SCAN+rVV10. Its cell is then 3.2% smaller, and its gap on the k-mesh is 0.57 eV."], "in_general": "Perturbation theory gives the electronic permittivity and, except in most magnets, the Born charges. Where it can't take the ground state's functional, another stands in. Harmonic vibrations give the ions' part. Against measurements, r²SCAN's electronic permittivity was typically 5% off (HSE06's 2%), at worst 31% high or 66% low, and the top frequency 3%. Across 120 crystals, r²SCAN's static permittivity was typically 4% off below 20, and 21% above. Our DFT code gives the electrons' response and force constants. A repeat uses VASP. Our own scripts take slopes where runs give only forces or Berry phases, impose symmetry and sum rules, find the modes, and apply Gonze and Lee's formulas."}, "caution": "Some of these results are doubtful; see the notes after them.", "structure": {"cell": {"a": 4.09, "b": 19.407, "c": 15.763, "beta": 92}, "sites": [["Pb", "4e", 0.0402, 0.1384, 0.1808], ["Pb", "4e", 0.0697, 0.2435, 0.422], ["Fe", "2a", 0, 0, 0], ["Sb", "4e", 0.3608, 0.6613, 0.8747], ["Sb", "4e", 0.3598, 0.555, 0.1051], ["Sb", "4e", 0.3907, 0.0575, 0.8171], ["S", "4e", 0.0123, 0.6018, 0.584], ["S", "4e", 0.0272, 0.0088, 0.2843], ["S", "4e", 0.0539, 0.1061, 0.4975], ["S", "4e", 0.0997, 0.2023, 0.7161], ["S", "4e", 0.4141, 0.7309, 0.4535], ["S", "4e", 0.4402, 0.6615, 0.1865], ["S", "4e", 0.4724, 0.5451, 0.4053]], "relaxed_in": "r²SCANh", "starting_structure": "a measured one from the Crystallography Open Database"}, "values": {"electronic_permittivity": "12.79 (in PBEsol+U, on the structure from r²SCAN+rVV10)", "static_permittivity": 45.6, "refractive_index": "3.577 (in PBEsol+U, on the structure from r²SCAN+rVV10)", "birefringence": "0.447 (in PBEsol+U, on the structure from r²SCAN+rVV10)", "lowest_optical_vibration_at_Γ_in_cm⁻¹": "21 (in r²SCAN+rVV10)", "highest_vibration_at_Γ_without_the_longitudinal_shift_in_cm⁻¹": "339 (in r²SCAN+rVV10)", "highest_vibration_at_Γ_with_the_longitudinal_shift_in_cm⁻¹": 342}, "notes_on_the_results": {"notes": ["A magnet's response isn't set up here in r²SCANh, so the crystal was relaxed again in r²SCAN+rVV10. Its cell is then 3.2% smaller, and its gap on the k-mesh is 0.57 eV.", "Our DFT code calculated the vibrations at Γ and the Born charges in r²SCAN+rVV10, from the forces and the Berry phases with atoms moved, for the relaxed crystal, in its magnetic order. Perturbation theory here doesn't take that functional with spin, so the electronic permittivity is PBEsol+U's, on the same structure. HSE06 gave no electronic permittivity. The response to a field didn't converge with the k-points of our usual mesh, and no finer one was run. So PBEsol stood in, with a U of 3.5 eV on Fe. In our tests PBEsol+U's value was 8 to 34% above HSE06's in seven magnets, so it doesn't compare well with another crystal's in HSE06.", "Electronic permittivity ε∞, with the ions held: 11.19 along b, and from 12.80 to 14.38 in the plane of a and c, with a mean of 12.79. Well below the gap and above the vibrations, the mean gives a refractive index of 3.577, and the birefringence is 0.447.", "Born charges in e, as means over directions, with their range over an element's sites: Pb +4.01 to +4.18, Fe +2.61, Sb +4.01 to +4.07, S −3.56 to −2.66.", "Static permittivity, with the ions free and the cell held: 39.2 along b, and from 45.8 to 51.8 in the plane of a and c, with a mean of 45.6. Of the 32.8 that the ions add to the mean, 4.22 comes from the vibration at 143 cm⁻¹ (kinetic energy 78% S and 16% Sb) and 2.77 from that at 33 cm⁻¹ (73% Pb and 14% Sb). The polar vibrations' mean frequency, weighted by what each adds and taken over inverse squares, is 62 cm⁻¹.", "Optical vibrations at Γ, without the longitudinal shift, run from 21 to 339 cm⁻¹, and number 147. The lowest one's kinetic energy is 44% Pb, 34% Sb and 18% S, and the highest one's 80% S and 15% Sb. With the field that a long polar wave brings, the highest frequency in any direction is 342 cm⁻¹.", "A comparison in PBEsol, with a U of 3.5 eV on Fe, without dispersion forces, on the crystal relaxed again, gave no result. The response to a field would need more k-points than we allow for this cell."], "on_the_method": {"caveats": ["Our DFT code calculated the vibrations at Γ and the Born charges in r²SCAN+rVV10, from the forces and the Berry phases with atoms moved, for the relaxed crystal, in its magnetic order. Perturbation theory here doesn't take that functional with spin, so the electronic permittivity is PBEsol+U's, on the same structure. HSE06 gave no electronic permittivity. The response to a field didn't converge with the k-points of our usual mesh, and no finer one was run. So PBEsol stood in, with a U of 3.5 eV on Fe. In our tests PBEsol+U's value was 8 to 34% above HSE06's in seven magnets, so it doesn't compare well with another crystal's in HSE06."]}}, "run_times": {"this_calculation": ["Our DFT code, r²SCAN+rVV10 single point, 2 runs (50 atoms, spin-polarised): 31 s (8 k-points) and 3.2 min (48 k-points) on 16 vCPUs.", "Our DFT code, r²SCAN+rVV10 relaxation, 2 runs (50 atoms, spin-polarised): 2.1 min (16 k-points, 9 steps) and 3.3 min (40 k-points, 2 steps) on 16 vCPUs.", "Our DFT code, r²SCAN+rVV10 single point with band energies, 2 runs (50 atoms, 40 k-points, spin-polarised): 2.9 min (bands at 38 k-points) and 4.0 min (bands at 87 k-points) on 16 vCPUs (AMD EPYC).", "Our DFT code, r²SCAN+rVV10 finite-difference Γ-point phonons with their ground state, with its SCF unconverged (50 atoms, 20 k-points, spin-polarised): 13 min on 16 vCPUs (AMD EPYC).", "Our DFT code, r²SCAN+rVV10 finite-difference Γ-point phonons with their ground state (50 atoms, 20 k-points, spin-polarised): 18 h on 16 vCPUs (Intel Xeon).", "Our DFT code, r²SCAN+rVV10 single point with Berry-phase polarisation, with its SCF unconverged, 63 runs (50 atoms, 54 k-points, spin-polarised): 30 min to 1.7 h each on 16 vCPUs, summing to 61 h.", "Our DFT code, r²SCAN+rVV10 single point with Berry-phase polarisation, 71 runs (50 atoms, 54 k-points, spin-polarised): 33 to 91 min each on 16 vCPUs, summing to 67 h.", "Our DFT code, r²SCAN+rVV10 single point with Berry-phase polarisation, 5 runs (50 atoms, 54 k-points, spin-polarised): 29 to 98 min each on 32 vCPUs, summing to 4.3 h.", "Our DFT code, HSE06 single point (50 atoms, 8 k-points, spin-polarised): 9.8 min on 16 vCPUs (Intel Xeon).", "Our DFT code, HSE06 DFPT permittivity and Born charges with their ground state (50 atoms, 8 k-points, spin-polarised): 18 h on 32 vCPUs (AMD EPYC).", "Our DFT code, PBEsol+U single point, 4 runs (50 atoms, spin-polarised): from 22 s (8 k-points) to 3.4 min (40 k-points) on 16 vCPUs, summing to 8.1 min.", "Our DFT code, PBEsol+U search for the lowest filling of the orbitals (50 atoms, 4 k-points, spin-polarised, light settings): 97 s on 16 vCPUs (Intel Xeon).", "Our DFT code, PBEsol+U single point with band energies, 4 runs (50 atoms, 40 k-points, spin-polarised): from 81 s (bands at 36 k-points) to 3.8 min (bands at 43 k-points) on 16 vCPUs, summing to 11 min.", "Our DFT code, PBEsol+U DFPT permittivity and Born charges with their ground state, 3 runs (50 atoms, spin-polarised): from 34 min (20 k-points, 48-point k-mesh for the field's response in a reduced basis) to 2.8 h (80 k-points) on 32 vCPUs, summing to 5.5 h.", "Our DFT code, PBEsol+U relaxation (50 atoms, 8 k-points, spin-polarised, 10 steps): 2.5 min on 16 vCPUs (Intel Xeon).", "Our DFT code, PBEsol+U DFPT Γ-point phonons, permittivity and Born charges with their ground state (50 atoms, 20 k-points, 48-point k-mesh for the field's response in a reduced basis, spin-polarised): 5.4 h on 32 vCPUs (AMD EPYC).", "Together these used 3413 vCPU-hours."]}}